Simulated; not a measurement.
{"formula": "Cs2Tl3NpO6", "space_group": "C2/m", "property": "Mössbauer parameters", "of": {"nucleus": "237Np"}, "method": {"name": "r²SCAN", "program": "dft", "known_error": "In our tests its isomer shifts missed 6 measured ones by 6 mm/s on average, of a range of 92."}, "notes": ["The parameters are for atoms at rest. They are calculated with harder PAW data than usual. Velocities are for the γ ray of 59.54 keV. The coupling is eQVzz, for the ground level's tabulated quadrupole moment Q of +3886 mb (Stone, IAEA, INDC(NDS)-0833, 2021).", "The isomer shift is against NpAl₂, from the density at the nucleus by a straight line that is fitted to the measured shifts of 6 sites. So few sites, of which only one is in a metal, make the known error itself unsure. The one of Np(VI) was missed by 16 mm/s when it was left out of the fit. We haven't compared this nucleus's calculated couplings with measured ones.", "Spin–orbit coupling is left out, which can move the gradients at and beside Tl and Np. In our tests it moved some heavy elements' by next to nothing, and Bi's in Bi₂Se₃ by over half.", "The remaining notes are on the crystal's structure and ground state.", "Where empty 5f levels set the gap, that in r²SCAN can be far narrower than a hybrid functional's, and we haven't tested it against measurement.", "With spin–orbit coupling a gap in r²SCAN is usually too narrow, so it needn't be nearer the real one than the gap without."], "structure": {"cell": {"a": 6.971, "b": 12.911, "c": 6.358, "beta": 110.04}, "sites": [["Cs", "4g", 0, 0.1762, 0], ["Tl", "2c", 0, 0, 0.5], ["Tl", "4h", 0, 0.3619, 0.5], ["Np", "2b", 0, 0.5, 0], ["O", "4i", 0.3354, 0, 0.2382], ["O", "8j", 0.1823, 0.3935, 0.1806]], "relaxed_in": "r²SCAN", "starting_structure": "a calculated one from the Alexandria database"}, "values": {"sites": {"Np": {"isomer_shift_mm_per_s": -81, "quadrupole_coupling_mm_per_s": -68.83, "Vzz_1e21_V_per_m2": -35.2, "asymmetry": 0.23, "Vzz_axis": "at 84° to its shortest bond (to O)"}}}, "ground_state": {"method": "r²SCAN", "program": "dft", "energy_above_hull_meV_per_atom": 65, "magnetic_order": "none"}, "run_times": {"this_property": ["r²SCAN single point with electric field gradients (12 atoms, 135 k-points, 800 eV cutoff): 2.3 min on 4 vCPUs (Intel Xeon)."]}}